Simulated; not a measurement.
{"formula": "SrZnAs2", "space_group": "I4/mmm", "property": "relaxed structure and formation energy", "method": {"name": "r²SCAN", "program": "dft", "known_error": "On compounds other than oxides and halides in our tests, it missed measured formation enthalpies by 0.06 eV per atom and volumes by 1.6% on average. Its competing phases and elements may have used any of our builds. Put on one zero, their energies agreed within 0.13 meV per atom in nine of ten, but about one magnetic run in fifty ended in another state."}, "notes": ["A learned potential took the relaxation's first steps, and DFT finished it. No distortion of lower symmetry was looked for, except any that an order of spins or orbitals brings, so the crystal may be unstable against one.", "The hull is built from a list of measured and predicted phases of these elements, in the same method. Most of those were relaxed by a learned potential and then loosely by DFT, which in a few left the potential's cell as it was.", "The states at the Fermi level are averaged over about 0.1 eV.", "A label such as As1 counts that element's sites, in the structure's order.", "The formation energy is relative to fcc Sr (ferromagnetic in r²SCAN, unlike the real metal; the moments lower that metal by about 8 meV per Sr atom), hcp Zn and black As (not its usual form)."], "values": {"formation_energy_eV_per_atom": -0.803, "energy_above_hull_meV_per_atom": 54, "cohesive_energy_eV_per_atom": 3.05, "band_gap_eV": 0.0, "states_at_fermi_level_per_eV_per_atom": 0.18, "unenhanced_sommerfeld_coefficient_mJ_per_K2_per_mol_of_atoms": 0.43, "density_g_per_cm3": 5.5, "volume_Å3_per_atom": 22.84, "magnetic_order": "none", "dimensions_of_bonding": 3, "is_polar": false, "nearest_neighbours_Å": {"Zn–As": 2.55, "As–As": 2.86, "Sr–As": 3.19}, "neighbours": {"Sr": "8 As (4 at 3.19 and 4 at 3.26 Å)", "Zn": "4 As at 2.55 Å and 4 Zn at 2.86 Å [ZnAs₄ tetrahedron, angles 105 to 112°]", "As1": "4 As at 2.86 Å and 4 Sr at 3.19 Å", "As2": "4 Zn at 2.55 Å and 4 Sr at 3.26 Å"}, "shortest_distances_of_other_pairs_Å": {"Sr–Zn": 3.72}, "lowest_mixture_of_other_formulas": [{"formula": "SrZn2As2", "space_group": "P-3m1", "share_of_atoms": 0.625, "formation_energy_eV_per_atom": -0.815, "structure_is_from": "the Materials Project"}, {"formula": "SrAs3", "space_group": "C2/m", "share_of_atoms": 0.2, "formation_energy_eV_per_atom": -0.731, "structure_is_from": "the Materials Project"}, {"formula": "Sr3As4", "space_group": "Fdd2", "share_of_atoms": 0.175, "formation_energy_eV_per_atom": -1.151, "structure_is_from": "the Materials Project"}], "energy_above_that_mixture_meV_per_atom": 54}, "structure": {"cell": {"a": 4.044, "c": 22.342}, "sites": [["Sr", "4e", 0, 0, 0.1104], ["Zn", "4d", 0, 0.5, 0.25], ["As", "4c", 0, 0.5, 0], ["As", "4e", 0, 0, 0.3197]], "relaxed_in": "r²SCAN", "before_relaxation": {"source": "a calculated one from the Alexandria database", "space_group": "I4/mmm", "cell": {"a": 4.083, "c": 22.398}, "sites": [["Sr", "4e", 0, 0, 0.1108], ["Zn", "4d", 0, 0.5, 0.25], ["As", "4c", 0, 0.5, 0], ["As", "4e", 0, 0, 0.321]]}}, "notes_on_the_results": {"notes": ["Through its 8 As, Sr shares faces with 5 Sr, edges with 4 Zn, and corners with 8 Sr and 8 Zn. Through its 4 As, Zn shares edges with 4 Sr and 4 Zn, and corners with 8 Sr and 4 Zn (Zn–As–Zn 105°).", "Another structure of this formula, one built by analogy in space group Pnma, lies 31 meV per atom below the crystal. That structure has a formation energy of −0.834 eV per atom and 23.0 Å³ per atom, and is listed with 16 atoms in its primitive cell. On its own mesh of k-points, that structure's gap is 0.1 eV in r²SCAN (a full calculation, which looks between those k-points, may find it up to 1 eV narrower, or closed).", "No moments survive from a start with parallel spins.", "It has no gap, as the valence and conduction bands overlap, by at least 0.32 eV."]}, "run_times": {"relaxation_and_ground_state": ["The learned potential PET-MAD, first guess at the structure, which DFT may not use (8 atoms): 12 s on 4 vCPUs (Intel Xeon).", "r²SCAN single point, 4 runs (8 atoms): from 7 s (243 k-points, light settings) to 14 s (576 k-points) on 4 vCPUs (Intel Xeon), summing to 46 s.", "r²SCAN relaxation (8 atoms, 243 k-points, 5 steps): 17 s on 4 vCPUs (AMD EPYC).", "r²SCAN single point with band energies, 3 runs (8 atoms, 256 k-points): from 12 s (bands at 40 k-points) to 20 s (bands at 119 k-points) on 4 vCPUs, summing to 48 s.", "r²SCAN single point with band energies (8 atoms, 256 k-points, bands at 461 k-points): 21 s on 16 vCPUs (AMD EPYC).", "Together these used 14 vCPU-minutes."]}}